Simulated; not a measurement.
{"formula": "AgAsSe", "space_group": "P2_1", "property": "optical response and colour of a metal", "method": {"name": "r²SCAN", "program": "dft", "known_error": "In our tests on 21 metals, its reflectance near 633 nm missed the measured one by 4 percentage points in the median, but by 19 to 28 in copper, TiN and AuAl₂, and in an earlier test by 38 in VN."}, "notes": ["The spectrum is that of independent particles, without local fields or spin–orbit coupling. The free electrons' damping isn't calculated, but taken as 0.1 eV. The transitions between bands are smeared by 0.1 eV, and their lifetimes, which would smooth peaks and dips, are left out.", "A reflectance is a flat surface's at normal incidence, and the colour is that of its mirror reflection in daylight. They and ε are means over polarisations. The film is free-standing and has that mean ε, and the sunlight is AM1.5G. The sphere is far smaller than the wavelength, and a value for a range is a mean over photon energy.", "r²SCAN puts the filled d bands of Ag too high, so any transitions from them begin too low, in a true metal by some tenths of an eV.", "The remaining notes are on the crystal's structure and ground state.", "r²SCAN puts Cu's and Ag's filled d levels too high, so such a compound's gap is typically 0.6 to 1.1 eV too narrow, and can close."], "caution": "Some of these results are doubtful; see the notes after them.", "values": {"unscreened_plasma_energy_of_free_electrons_eV": null, "polarisation_of_plasmon_and_onset": "none, as they are those of the mean ε", "lowest_plasmon_eV": null, "interband_onset_eV": null, "reflectance_percent": {"450 nm": 42, "550 nm": 37, "633 nm": 37, "650 nm": 36}, "permittivity_at_633_nm": {"ε1": 15, "ε2": 6.7}, "interband_ε2": {"0.5 eV": 2.5, "0.75 eV": 2.3, "1 eV": 3.5, "1.25 eV": 3.3, "1.5 eV": 4.7, "2 eV": 7.1, "3 eV": 15, "5 eV": 8.8}, "colour_CIELAB": {"L*": 68, "a*": 2, "b*": -5, "C*": 5}, "sunlight_absorbed_by_an_opaque_piece_percent": 64, "daylight_through_a_10_nm_film_percent": 38, "width_of_hyperbolic_range_eV": 0.0, "absorption_of_a_small_sphere_in_water_um2_per_um3": {"400 to 700 nm": 6.8, "700 to 1350 nm": 1.9}, "mean_interband_ε2_from_800_to_2500_nm": 3.2}, "structure": {"cell": {"a": 4.782, "b": 3.822, "c": 7.853, "beta": 90.83}, "sites": [["Ag", "2a", 0.1452, 0, 0.3898], ["As", "2a", 0.329, 0.1382, 0.9854], ["Se", "2a", 0.3526, 0.2912, 0.6868]], "relaxed_in": "r²SCAN", "starting_structure": "a calculated one from the Alexandria database"}, "ground_state": {"method": "r²SCAN", "program": "dft", "energy_above_hull_meV_per_atom": 84, "magnetic_order": "none"}, "notes_on_the_results": {"notes": ["In this method it is a semimetal, whose few free carriers depend on how the Fermi level is smeared. Their plasma energy comes out about 0.4 eV (0.5 along b, 0.4 at 35° from c and 0.4 at 35° from a), which is too rough to count as a value, and the plasmon gets none either.", "Up to 8 eV, the mean ε₂ of the transitions between bands has a local peak of 15 at 2.9 eV. It is already over 1 at 0.3 eV, the lowest energy that is looked at, so no onset is given.", "At 633 nm, by axis, ε is 11 + 4.1i at 17° from a, 13 + 6.1i along b and 21 + 9.8i at 18° from c. Depending on the polarisation, the reflectance runs from 31 to 44%, a contrast of 13 points.", "The absorption of a small sphere of it in water has no strong, clear peak between 0.5 and 5 eV, but rises to 56 μm² per μm³ by 5 eV. The sphere's plasmon needs ε₁ near −3.5 and a small ε₂.", "From 5.17 eV to 7.71 eV, ε₁ is negative for one polarisation and positive for another, and that is the widest of several such stretches. But to count as hyperbolic it has to be larger in size than ε₂ in both, and no such range is 0.05 eV wide. Within that stretch it comes nearest at 6.20 eV, where ε is −2.4 + 5.3i at 13° from c and 1.4 + 4.8i along b.", "The remaining notes are on the crystal's structure and ground state.", "Another structure of this formula, one from the Materials Project in space group Pnma, lies 53 meV per atom below the crystal."]}, "run_times": {"this_property": ["r²SCAN single point with independent-particle optics (6 atoms, 420 k-points, 41 empty bands): 60 min on 4 vCPUs (AMD EPYC)."]}}